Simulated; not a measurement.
{"formula": "La2Rh6B", "space_group": "Fm-3m", "property": "Bader charges", "method": {"name": "r²SCAN, with Bader's analysis of the density", "program": "our DFT code", "known_error": "In our tests on over 100 crystals, our DFT code's and VASP's mean charges of an element differed by 0.01 e in the median, and by about 0.3 e at most, in perchlorates, where our DFT code's match a calculation with all the electrons."}, "notes": ["A Bader charge is not an oxidation state: in a salt it's usually smaller, and in an alloy it also counts how the atoms share the space.", "Our own script averages the atoms' charges, and gives any maximum of the density on a bond between two like atoms of a non-metal or metalloid to those atoms.", "Electrons between the atoms, as in an electride, count as an atom's unless the density has a maximum there."], "values": {"mean_charges_e": {"La": 1.41, "Rh": -0.47, "B": 0.03}, "mean_basin_volumes_Å3": {"La": 17.4, "Rh": 17.3, "B": 6.8}}, "structure": {"cell": {"a": 8.351}, "sites": [["La", "8c", 0.25, 0.25, 0.25], ["Rh", "24e", 0.2559, 0, 0], ["B", "4a", 0, 0, 0]], "relaxed_in": "r²SCAN", "starting_structure": "a calculated one from the Alexandria database"}, "ground_state": {"method": "r²SCAN", "program": "our DFT code", "energy_above_hull_meV_per_atom": 34, "magnetic_order": "none"}, "run_times": {"this_property": ["Our DFT code, r²SCAN single point with Bader charges (9 atoms, 9×9×9 k-mesh): 19 s on 4 vCPUs (AMD EPYC)."]}}